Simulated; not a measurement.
{"material": "amorphous SiO₂/largely crystalline HfO₂ with an oxide layer of 50% La and 50% Li", "family": "dipole layers between amorphous silica and largely crystalline hafnia", "design": {"dopant": "La", "codopant": "Li", "share": 50}, "added_cations_1e14_per_cm2": {"La": 3.63, "Li": 3.63}, "method": "Learned potentials made this structure. NEP89 quenched the two films, and PET-MAD relaxed them, and then, with every mass set to 25 u, melted the middle of the stack at 5000 K, held it at 3200 K for 4.5 ps, cooled it to 1400 K in 9 ps and then to 100 K, and relaxed it. r²SCAN at 500 eV (PAW, Γ point, dipole correction) then relaxed it for up to 12 steps, towards 0.12 eV/Å. Atoms tagged 0 stayed where the potentials put them, and those tagged 2 moved as one body. The undoped stacks' and crystalline oxides' values were calculated beforehand in the DFT code, with the same PAW files. A threshold shift is the vacuum step of a blank, which is the same stack with a layer of HfO₂, less this stack's.", "check_against_measurements": "This method missed its check: for six elements, differences between mean shifts were 0.32 V off, where 0.25 was allowed and predicting no change gives 0.44. That supports a large change's direction, and not its size. The other quantities are unchecked. No measured shift was compared for Li.", "limits": "There is no silicon channel, gate metal or fixed charge, and the layer was put at the interface by hand. The potentials have no explicit long-range electrostatics. PET-MAD's energies favour large dipoles more than r²SCAN's do, so it probably exaggerates differences between layers. The slab's free faces can set its gap. The melt's height is fixed by an assumed volume for each oxide, which the added thickness mostly repeats.", "note": "This is one small glass. Its step scatters from glass to glass by 0.6 to 1.2 V, depending on the layer, so only the mean of many is a prediction. A state's shares are as the DFT code divides it among the atoms, and another division would give other shares.", "zero_of_the_shifts": "The blank only adds HfO₂ to HfO₂, which should shift nothing, yet its vacuum step lies 0.26 ± 0.05 V from that of the stack with no layer, for an unknown cause. So the zero of these shifts is unsure by about that much, and those from the blank were mostly more negative than the measured ones.", "threshold_shift_of_all_cells_V": {"mean": -0.989, "standard_error": 0.079, "cells": 128, "mean_from_the_stack_with_no_layer": -0.724}, "r2SCAN": {"vacuum_step_hafnia_less_silica_eV": -0.704, "slab_gap_eV": 4.313, "highest_filled_state_shares": {"O": 0.96, "Si": 0.0, "Hf": 0.04, "Li": 0.0, "La": 0.0}, "lowest_empty_state_shares": {"O": 0.46, "Si": 0.0, "Hf": 0.49, "Li": 0.01, "La": 0.04}, "threshold_shift_V": -0.351, "largest_force_left_eV_per_angstrom": 0.065, "dopants": {"La": {"effective_coordination_number": 5.68, "oxygen_bond_angstrom": 2.472, "share_of_its_oxygens_on_Si": 0.39, "share_of_its_oxygens_on_Hf": 0.7}, "Li": {"effective_coordination_number": 3.12, "oxygen_bond_angstrom": 1.941, "share_of_its_oxygens_on_Si": 0.75, "share_of_its_oxygens_on_Hf": 0.25}}, "Si_O_Si_bridges": 43, "oxygens_on_one_Si": 10, "O_O_bonds": 0}, "structure_from_the_learned_potentials": {"cell_angstrom": [10.5, 10.5, 28.0], "elements": "O Si O O O Si Si Si Si O O Si O O Si O O Si O O O Si O O O O O Si Si Si O O O O O Si O Si O Si O O O Si Si O O O Si Si O O Si O Si O O O O O O Si O O Si O O O O O O Si Hf O O Hf O Hf O Hf O O Hf O Hf O O O O O Hf Hf Hf O O Hf O O O Hf O Hf O Hf O O O O Hf Hf Hf Hf O Hf O O O Hf O O O O O Hf O Hf O O O O Hf O O O O Hf O O O O O Hf O O Li O O La Li La O Li O O Li O La O La O", "tags": "0001011010000111101011011110001101000101110000011001111010000110010101112222112111222211111122212211222211112211122221122121221111122111212222111111111111111111", "positions_angstrom": [[9.705, 2.914, 5.167], [5.353, 4.503, 6.578], [2.316, 9.972, 5.692], [6.034, 3.51, 10.467], [0.91, 6.389, 7.508], [8.924, 5.992, 12.119], [5.35, 0.385, 12.971], [0.956, 6.766, 5.909], [2.428, 7.387, 11.509], [6.154, 0.969, 7.774], [7.594, 1.298, 5.605], [10.492, 2.656, 8.318], [0.578, 3.699, 7.222], [7.41, 8.484, 10.124], [4.651, 2.594, 10.756], [0.94, 3.701, 11.611], [2.325, 10.149, 10.082], [9.18, 1.547, 5.944], [5.395, 9.988, 9.834], [6.654, 5.392, 6.199], [9.514, 10.158, 12.863], [9.301, 0.368, 11.454], [1.204, 1.643, 8.696], [7.766, 0.406, 10.863], [7.492, 6.396, 12.71], [4.163, 10.493, 13.953], [8.802, 4.35, 11.766], [7.882, 5.614, 7.204], [3.874, 9.891, 6.229], [2.011, 6.292, 8.694], [10.125, 6.007, 13.192], [6.481, 6.085, 9.962], [5.508, 2.968, 6.061], [4.01, 7.707, 11.47], [10.183, 0.298, 5.594], [0.75, 9.684, 6.157], [4.953, 0.424, 5.526], [7.791, 7.044, 9.582], [9.308, 1.839, 7.542], [2.217, 4.507, 11.046], [10.271, 10.5, 10.211], [3.525, 3.602, 11.245], [0.666, 5.363, 5.085], [6.073, 1.426, 6.208], [3.725, 6.947, 6.391], [9.153, 5.271, 6.36], [5.13, 4.514, 8.199], [2.077, 4.848, 9.446], [9.932, 3.343, 11.201], [10.303, 4.247, 5.901], [4.221, 5.457, 5.934], [9.824, 3.319, 9.609], [1.088, 0.059, 9.185], [6.564, 1.31, 13.541], [6.307, 4.616, 9.293], [3.804, 10.355, 7.793], [9.577, 1.947, 11.919], [2.442, 7.147, 5.455], [4.506, 8.368, 6.154], [0.769, 9.697, 7.791], [0.193, 8.203, 5.692], [6.682, 9.72, 10.8], [6.043, 9.542, 12.29], [7.91, 7.113, 7.855], [4.909, 0.551, 8.742], [1.821, 7.334, 9.948], [7.689, 4.542, 8.425], [4.306, 1.909, 9.348], [3.37, 6.848, 7.987], [1.653, 8.401, 12.472], [9.049, 6.582, 10.537], [6.142, 2.735, 14.3], [0.891, 6.595, 22.476], [0.883, 2.593, 20.908], [0.891, 5.118, 21.092], [4.389, 1.341, 22.488], [9.951, 7.208, 15.659], [3.047, 1.304, 15.205], [2.641, 5.445, 22.908], [1.07, 0.06, 18.052], [7.68, 9.398, 17.205], [4.885, 2.338, 15.246], [6.139, 4.005, 21.382], [6.141, 0.193, 22.915], [0.888, 1.338, 22.488], [7.887, 10.372, 21.094], [2.635, 4.502, 19.33], [0.894, 5.122, 17.322], [10.223, 10.12, 16.217], [2.257, 10.485, 16.45], [0.472, 5.61, 15.051], [4.448, 0.321, 18.807], [7.89, 6.594, 22.479], [4.386, 7.842, 20.901], [0.889, 10.373, 21.087], [9.716, 3.439, 17.544], [2.638, 2.635, 22.862], [7.884, 2.595, 20.902], [9.676, 9.926, 19.023], [9.523, 8.443, 17.159], [6.142, 7.884, 22.856], [7.888, 1.343, 22.486], [4.39, 10.37, 21.099], [2.639, 4.003, 21.386], [4.222, 4.692, 17.303], [9.962, 3.796, 15.5], [2.944, 7.05, 18.744], [6.112, 6.824, 18.325], [6.139, 9.256, 21.384], [9.638, 9.259, 21.372], [5.939, 8.386, 17.051], [2.515, 3.534, 17.476], [9.392, 6.996, 18.613], [4.39, 6.589, 22.483], [2.633, 7.887, 22.853], [9.632, 2.639, 22.864], [7.885, 7.844, 20.894], [1.076, 6.536, 18.851], [3.708, 1.943, 17.757], [9.64, 5.45, 22.906], [4.388, 5.118, 21.093], [6.141, 1.465, 18.875], [9.64, 7.89, 22.843], [4.378, 5.734, 18.978], [4.386, 2.591, 20.903], [2.638, 9.256, 21.378], [0.828, 2.153, 17.876], [8.509, 1.852, 17.732], [0.942, 8.325, 17.799], [6.129, 9.5, 19.291], [7.853, 5.715, 18.975], [9.64, 0.195, 22.904], [6.14, 5.443, 22.907], [2.112, 6.586, 14.881], [5.763, 7.584, 15.294], [7.781, 0.279, 18.826], [2.635, 0.193, 22.907], [6.152, 4.478, 19.339], [7.889, 5.122, 21.091], [0.892, 7.844, 20.89], [6.136, 2.636, 22.857], [9.637, 4.007, 21.387], [4.668, 9.826, 17.129], [1.489, 0.758, 13.996], [6.996, 4.054, 12.054], [8.001, 4.744, 17.261], [5.857, 4.061, 13.43], [6.074, 3.097, 17.309], [8.167, 4.574, 15.354], [9.821, 1.335, 14.549], [4.803, 1.398, 11.796], [3.665, 8.858, 9.876], [9.507, 4.389, 19.31], [2.216, 3.089, 15.557], [1.77, 10.206, 11.912], [2.368, 5.801, 11.984], [5.327, 6.715, 13.277], [2.591, 10.103, 19.272], [1.474, 8.788, 14.768], [7.419, 2.928, 15.261]]}, "structure_after_r2SCAN": {"cell_angstrom": [10.5, 10.5, 28.0], "elements": "O Si O O O Si Si Si Si O O Si O O Si O O Si O O O Si O O O O O Si Si Si O O O O O Si O Si O Si O O O Si Si O O O Si Si O O Si O Si O O O O O O Si O O Si O O O O O O Si Hf O O Hf O Hf O Hf O O Hf O Hf O O O O O Hf Hf Hf O O Hf O O O Hf O Hf O Hf O O O O Hf Hf Hf Hf O Hf O O O Hf O O O O O Hf O Hf O O O O Hf O O O O Hf O O O O O Hf O O Li O O La Li La O Li O O Li O La O La O", "tags": "0001011010000111101011011110001101000101110000011001111010000110010101112222112111222211111122212211222211112211122221122121221111122111212222111111111111111111", "positions_angstrom": [[9.705, 2.914, 5.167], [5.353, 4.503, 6.578], [2.316, 9.972, 5.692], [6.077, 3.493, 10.421], [0.91, 6.389, 7.508], [8.956, 6.032, 12.103], [5.359, 0.397, 12.914], [0.956, 6.766, 5.909], [2.387, 7.398, 11.517], [6.154, 0.969, 7.774], [7.594, 1.298, 5.605], [10.492, 2.656, 8.318], [0.578, 3.699, 7.222], [7.378, 8.485, 10.096], [4.683, 2.632, 10.735], [0.946, 3.644, 11.565], [2.294, 10.156, 10.086], [9.18, 1.547, 5.944], [5.34, 9.953, 9.815], [6.654, 5.392, 6.199], [9.349, 10.195, 12.742], [9.209, 0.39, 11.325], [1.204, 1.643, 8.696], [7.687, 0.44, 10.708], [7.516, 6.278, 12.768], [4.099, 10.575, 13.839], [8.834, 4.389, 11.74], [7.882, 5.614, 7.204], [3.874, 9.891, 6.229], [2.011, 6.292, 8.694], [10.234, 6.084, 13.056], [6.491, 6.068, 9.971], [5.508, 2.968, 6.061], [3.985, 7.645, 11.495], [10.183, 0.298, 5.594], [0.75, 9.684, 6.157], [4.953, 0.424, 5.526], [7.784, 7.05, 9.57], [9.308, 1.839, 7.542], [2.197, 4.493, 11.009], [10.21, 10.492, 10.124], [3.533, 3.635, 11.192], [0.666, 5.363, 5.085], [6.073, 1.426, 6.208], [3.725, 6.947, 6.391], [9.153, 5.271, 6.36], [5.13, 4.514, 8.199], [2.061, 4.843, 9.418], [9.92, 3.373, 11.145], [10.303, 4.247, 5.901], [4.221, 5.457, 5.934], [9.83, 3.402, 9.555], [1.072, 0.059, 9.175], [6.59, 1.315, 13.467], [6.313, 4.611, 9.277], [3.804, 10.355, 7.793], [9.502, 1.96, 11.769], [2.442, 7.147, 5.455], [4.506, 8.368, 6.154], [0.769, 9.697, 7.791], [0.193, 8.203, 5.692], [6.647, 9.718, 10.755], [6.034, 9.562, 12.248], [7.91, 7.113, 7.855], [4.909, 0.551, 8.742], [1.815, 7.34, 9.943], [7.689, 4.542, 8.425], [4.319, 1.916, 9.34], [3.37, 6.848, 7.987], [1.677, 8.474, 12.465], [9.04, 6.621, 10.524], [6.165, 2.851, 13.981], [1.143, 7.001, 22.028], [1.135, 2.999, 20.46], [1.143, 5.524, 20.644], [4.641, 1.747, 22.041], [10.557, 7.466, 15.306], [2.995, 1.757, 14.68], [2.893, 5.851, 22.46], [1.265, 0.438, 17.728], [7.975, 9.663, 16.71], [4.951, 2.522, 15.006], [6.391, 4.41, 20.934], [6.393, 0.599, 22.467], [1.14, 1.744, 22.04], [8.139, 10.778, 20.646], [2.838, 5.009, 18.888], [1.144, 5.452, 16.909], [10.541, 10.402, 15.921], [2.476, 11.094, 16.129], [0.95, 5.71, 14.715], [4.687, 0.74, 18.424], [8.142, 7.0, 22.031], [4.638, 8.248, 20.453], [1.141, 10.779, 20.639], [9.95, 3.732, 17.105], [2.89, 3.041, 22.415], [8.136, 3.0, 20.455], [9.913, 10.271, 18.664], [9.848, 8.672, 16.691], [6.394, 8.29, 22.408], [8.14, 1.749, 22.039], [4.642, 10.775, 20.652], [2.891, 4.409, 20.939], [4.488, 5.074, 16.869], [10.185, 4.01, 15.116], [3.255, 7.452, 18.167], [6.401, 7.192, 17.948], [6.391, 9.662, 20.936], [9.89, 9.665, 20.925], [6.152, 8.789, 16.726], [2.767, 3.918, 17.12], [9.716, 7.303, 18.191], [4.642, 6.995, 22.036], [2.885, 8.293, 22.406], [9.884, 3.045, 22.417], [8.137, 8.25, 20.446], [1.406, 6.874, 18.455], [3.983, 2.434, 17.594], [9.892, 5.855, 22.458], [4.64, 5.524, 20.645], [6.461, 1.803, 18.476], [9.892, 8.296, 22.396], [4.671, 6.142, 18.525], [4.638, 2.996, 20.455], [2.89, 9.661, 20.931], [1.088, 2.542, 17.53], [8.778, 2.096, 17.146], [1.234, 8.712, 17.427], [6.395, 9.835, 18.83], [8.136, 6.049, 18.518], [9.892, 0.601, 22.456], [6.392, 5.849, 22.459], [2.663, 6.703, 14.53], [5.706, 7.873, 15.079], [8.043, 0.569, 18.336], [2.887, 0.598, 22.459], [6.41, 4.848, 18.894], [8.141, 5.528, 20.643], [1.144, 8.25, 20.442], [6.388, 3.041, 22.41], [9.889, 4.412, 20.94], [4.88, 10.231, 16.759], [1.483, 1.089, 13.589], [6.973, 4.505, 11.928], [8.248, 5.08, 16.802], [5.658, 4.042, 13.033], [6.306, 3.445, 16.927], [8.454, 4.855, 14.811], [9.698, 1.406, 14.328], [4.793, 1.43, 11.772], [3.636, 8.869, 9.902], [9.732, 4.702, 18.871], [2.389, 3.67, 15.139], [1.685, 10.325, 11.892], [2.276, 5.79, 11.959], [5.11, 6.574, 13.368], [2.85, 10.453, 18.855], [2.12, 8.968, 14.738], [7.501, 3.265, 14.771]]}, "run_times": ["melt and quench of 2 cells with the learned potential PET-MAD, 64 runs (160 atoms): 3,018 to 5,734 s each on 4 vCPUs (AMD EPYC, Intel Xeon).", "r²SCAN relaxation, 128 runs (160 atoms): 147 to 932 s each on 16 vCPUs (AMD EPYC, Intel Xeon).", "HSE06 single point, 4 runs (160 atoms): 391 to 880 s each on 16 vCPUs (AMD EPYC, Intel Xeon)."]}